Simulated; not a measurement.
{"formula": "Ag2BeSiS4", "space_group": "I-4", "property": "point defect", "of": {"defect": "Mn on Be's site"}, "method": {"name": "r²SCAN supercell at one k-point, searched from several starting structures in PBEsol, corrected for its size, and set against HSE06's band edges", "program": "VASP 6.6.1, with our DFT code for the band edges and the permittivity, and pydefect 0.10.1 for the correction", "known_error": "Twenty-nine levels of Ti to Cu, nearly all in tetrahedral semiconductors, were 0.2 eV from measured ones on average, but both in gaps of over 3.5 eV were 0.8 too high; formation energies were 0.5 eV off for Schottky and Frenkel pairs, nearly all in halides, and a like calculation of neutral oxygen vacancies was 0.8 eV off."}, "notes": ["Charges from +3 to −3 were calculated, in a supercell of 48 atoms whose images lie 10.1 Å apart. There, at one mean-value k-point, away from Γ, VASP relaxed 42 defect structures with PBEsol, and then, with r²SCAN, the best at each charge that the defect held. A relaxation stops, often at its first step in the second functional, once it is predicted to gain under 4 meV more in the first or 8 meV in the second, and that gain is counted. One that runs out of steps may have up to 50 meV left. The size correction (after Kumagai and Oba) uses a static permittivity of 8.1 to 8.6 by axis.", "Where Mn has a partly filled d or f shell, its levels are less sure, since r²SCAN misplaces such a shell.", "The remaining notes are on the crystal's structure and ground state.", "r²SCAN puts Cu's and Ag's filled d levels too high, so such a compound's gap is typically 0.6 to 1.1 eV too narrow, and can close."], "caution": "Some of these results are doubtful; see the notes after them.", "structure": {"cell": {"a": 5.63, "c": 9.646}, "sites": [["Ag", "2a", 0, 0, 0], ["Ag", "2c", 0, 0.5, 0.25], ["Be", "2b", 0, 0, 0.5], ["Si", "2d", 0, 0.5, 0.75], ["S", "8g", 0.1858, 0.25, 0.6232]], "relaxed_in": "r²SCAN", "starting_structure": "a calculated one from the Alexandria database"}, "values": {"host_band_gap_eV": 3.38, "stable_charges": [0], "further_charges_may_be_stable": true, "transition_levels": [], "formation_energy_with_fermi_level_at_valence_band_top_eV": {"0": 0.12, "-1": 3.62, "-2": 7.44, "-3": 10.98}, "formation_energy_with_fermi_level_in_mid_gap_eV": 0.12, "growth_for_these_energies": {"favours_the_defect": "most", "chemical_potentials_from_elements_at_0_K_eV": {"Mn": -1.7, "Be": -1.92}, "in_equilibrium_with": ["solid Ag₁₀Si₃S₁₁ from the Materials Project", "solid MnS from the Materials Project", "solid Mn₂SiS₄ from the Materials Project"]}, "unpaired_electrons": {"0": 5}}, "ground_state": {"method": "r²SCAN", "program": "our DFT code", "energy_above_hull_meV_per_atom": 0, "magnetic_order": "none"}, "notes_on_the_results": {"notes": ["Aligned by the mean electrostatic potential, HSE06's valence-band top lies 0.54 eV below r²SCAN's, and its conduction-band bottom 0.16 eV above r²SCAN's, whose gap is 2.68 eV with the supercell's settings. Unless it is said below, a deep level stays put while those edges move, so its depth changes by that edge's shift.", "The defect is neutral at every Fermi level, with no level in the gap. No negative state was found to be stable in the gap (though the crossing (0/−1) lies only 0.12 eV inside the conduction band). It isn't clear whether one of its orbitals shifts with a band edge from r²SCAN to HSE06, which leaves its donor level (between 2.93 and 3.38 eV below the conduction-band bottom) unsettled.", "At a charge of 0, with five unpaired electrons and 95% of the atoms' spin on one Mn, it has 4 S at 2.37 Å, where Be had 4 S at 2.12 Å.", "These numbers aren't settled, and are only for information. With the Fermi level at the valence-band top, the formation energy came out at 0.20 eV at a charge of +1.", "Elemental Mn is taken as antiferromagnetic, body-centred cubic δ-Mn. That came out below α-Mn, the real form at room temperature, in the collinear magnetic orders that we calculated.", "Only the nearest neighbours are listed, so longer bonds may be left out. HSE06 often makes so wide a gap too narrow, by a few tenths of an eV or, in the widest, by over 2 eV, so levels may lie further from one edge or both than is given, and one just inside the true gap may be missed. The edges' error also passes into the formation energies of charged states, and of those with a shallow or localised carrier."]}, "run_times": {"this_property": ["Our DFT code, r²SCAN single point (8 atoms, 4×4×4 k-mesh): 11 s on 4 vCPUs (AMD EPYC 7R43).", "Our DFT code, HSE06 single point with band energies (8 atoms, 4×4×4 k-mesh, bands at 1 k-point): 13 s on 16 vCPUs (AMD EPYC).", "Our DFT code, r²SCAN single point with band energies (8 atoms, 5×5×5 k-mesh, bands at 4 k-points): 7 s on 4 vCPUs (Intel Xeon 6975P-C).", "Our DFT code, r²SCAN DFPT Γ-point phonons, permittivity and Born charges with their ground state (8 atoms, 5×5×5 k-mesh, further k-points of its own for the field's response): 87 s on 4 vCPUs (Intel Xeon Platinum 8488C).", "pydefect, finite-size charge corrections, 44 runs: 1 to 3 s each on 4 vCPUs (AMD EPYC), summing to 94 s.", "Its runs, timed or not, include those on the perfect crystal, and any on an element, but not those behind its hull of competing phases."]}}